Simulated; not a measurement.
{"formula": "La2Ir3PtAl4", "space_group": "P-4m2", "property": "surface energy and work function", "of": {"face": "(1 1 2)", "termination": "IrAl, with La2IrPtAl2 at 0.63 Å beneath it as cut"}, "method": {"name": "r²SCAN on a slab", "program": "dft", "known_error": "In our r²SCAN tests, work functions were 0.2 eV too low on average and up to 0.7 (37 faces of 16 crystals), and five elements' mean surface energies within 21% of measurement; compounds' are untested."}, "notes": ["The surface stress is rough: in our test on one face of a metal, it went from 0.8 to 1.9 N/m with the mesh and the thickness.", "The cut breaks 11.0 La–Al (3.28 to 3.39 Å), 8.2 Ir–Al (2.49 to 2.55 Å), 8.2 La–Ir (3.24 to 3.37 Å), 2.7 Al–Al (3.00 Å), 2.7 Ir–Pt (3.00 Å), 2.7 La–Pt (3.37 Å) and 2.7 Pt–Al (2.49 Å) bonds per nm², for the two new faces together.", "The slab is bare and stoichiometric. A learned potential (PET-OMat) chose its cut and starting positions, from which r²SCAN relaxed it. A reconstruction may have been missed, and no other thickness was tried.", "The values leave out spin–orbit coupling."], "values": {"surface_energy_J_per_m2": 1.4, "work_function_eV": 3.85, "tensile_surface_stress_averaged_over_directions_N_per_m": 1.5, "outer_atoms_move_out_from_slab_middle_A": {"Ir": -0.37, "Al": 0.05}}, "structure": {"cell": {"a": 4.24, "c": 10.544}, "sites": [["La", "2g", 0, 0.5, 0.2487], ["Ir", "1a", 0, 0, 0], ["Ir", "2g", 0, 0.5, 0.6339], ["Pt", "1b", 0.5, 0.5, 0], ["Al", "1c", 0.5, 0.5, 0.5], ["Al", "1d", 0, 0, 0.5], ["Al", "2g", 0, 0.5, 0.8769]], "relaxed_in": "r²SCAN", "starting_structure": "a calculated one from the Alexandria database", "slab": {"atoms": 40, "thickness_A": 10.4, "surface_cell": {"a": 6.0, "b": 12.13, "gamma": 90.0}}}, "ground_state": {"method": "r²SCAN", "program": "dft", "energy_above_hull_meV_per_atom": 33, "magnetic_order": "none"}, "run_times": {"this_property": ["The learned potential PET-OMat, first guess at the structure, which DFT may not use (10 atoms): 9 s on 4 vCPUs (AMD EPYC).", "The learned potential PET-OMat, screening and relaxations of candidate slabs, 3 runs (at most 112 atoms): from 28 s (1 face) to 5.5 min (13 faces) on 16 vCPUs, summing to 6.5 min.", "r²SCAN relaxation in a fixed cell, 3 runs (cell with vacuum): from 16 s (10 atoms, 81 k-points, 4 steps) to 2.6 min (40 atoms, 21 k-points, 7 steps) on 16 vCPUs (Intel Xeon), summing to 4.5 min.", "r²SCAN single point, 5 runs: from 6 s (10 atoms, 1,183 k-points) to 1.7 min (40 atoms, 50 k-points, cell with vacuum) on 16 vCPUs, summing to 5.4 min.", "r²SCAN single point (10 atoms, 169 k-points, cell with vacuum): 55 s on 4 vCPUs (Intel Xeon).", "Together these used 4.4 vCPU-hours.", "These runs were for 3 cuts of its faces together."]}}